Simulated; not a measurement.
{"formula": "Y2CoNi3Si4", "space_group": "P-4m2", "property": "plasma frequency and Fermi velocity", "method": {"name": "r²SCAN", "program": "The DFT code and BoltzTraP2 26.3.1", "known_error": "In our tests on 28 metals, its plasma frequencies missed the measured ones by 13% in the median and were mostly too high, most of all in the magnets Fe and FeSn, at 1.7 and 2.6 times the measured."}, "notes": ["BoltzTraP2 interpolated the bands from 3000 irreducible k-points. The sums over the Fermi surface are at 300 K, without spin–orbit coupling. The plasma frequency is Drude's, unscreened. All electrons are taken to have one mean free path λ, which isn't calculated. Correlations that make electrons heavier are left out.", "These are the figures of the magnetic order that is given, and can change much with that order.", "The remaining notes are on the crystal's structure and ground state.", "r²SCAN puts the magnetic metals Cr, Fe and Co too low in energy beside many of their compounds, so one that has been made can seem unstable, most of all where that element is among its competing phases.", "r²SCAN can give a metal moments that are too large, or that the real one lacks, and can choose the wrong order."], "caution": "The crystal's structure or ground state is in some doubt; see the notes after the results.", "values": {"plasma_frequency_eV": 3.33, "rms_fermi_velocity_1e5_m_per_s": 3.79, "resistivity_times_mean_free_path_1e-16_ohm_m2": 18.3, "lowest_plasma_frequency_eV": 2.73, "highest_plasma_frequency_eV": 3.6, "resistivity_times_mean_free_path_along_best_axis_1e-16_ohm_m2": 15.9, "resistivity_times_mean_free_path_along_worst_axis_1e-16_ohm_m2": 26.1}, "structure": {"cell": {"a": 3.922, "c": 9.518}, "sites": [["Y", "2g", 0, 0.5, 0.251], ["Co", "1a", 0, 0, 0], ["Ni", "1b", 0.5, 0.5, 0], ["Ni", "2g", 0, 0.5, 0.6263], ["Si", "1c", 0.5, 0.5, 0.5], ["Si", "1d", 0, 0, 0.5], ["Si", "2g", 0, 0.5, 0.8716]], "relaxed_in": "r²SCAN", "starting_structure": "a calculated one from the Alexandria database"}, "ground_state": {"method": "r²SCAN", "program": "dft", "energy_above_hull_meV_per_atom": 7, "magnetic_order": "antiferromagnetic", "kind_of_order_is_decided_in_this_method": false}, "notes_on_the_results": {"notes": ["The plasma frequency is 3.60 eV in the ab plane and 2.73 along c, with a root mean square of 3.33. On their own k-mesh, these sums have 0.43 states per eV and atom at the Fermi level.", "The resistivity times λ is 15.9 × 10⁻¹⁶ Ω m² in the ab plane and 26.1 along c, with a harmonic mean of 18.3.", "The remaining notes are on the crystal's structure and ground state.", "The magnetic order is undecided, since the lowest states are too close to rank with confidence."]}, "run_times": {"this_property": ["r²SCAN single point with band energies, 22 runs (20 atoms, 400 k-points, spin-polarised): from 44 s (bands at 40 k-points) to 3.1 min (bands at 320 k-points) on 16 vCPUs (AMD EPYC), summing to 51 min.", "BoltzTraP2, band interpolation and Boltzmann transport, 6 runs (20 atoms): from 4 s (18 bands, 40 irreducible k-points) to 1.8 min (20 bands, 3,000 irreducible k-points) on 4 vCPUs (Intel Xeon), summing to 2.5 min.", "Together these used 14 vCPU-hours."]}}